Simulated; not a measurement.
{"formula": "Rb3TlRu2O8", "space_group": "P-3m1", "property": "refractive index and optical absorption", "method": {"name": "r²SCAN by independent particles, moved to HSE06's gap, without excitons, local fields, phonons or spin–orbit coupling", "program": "dft", "known_error": "We have no test on magnets, and in our tests on 54 other crystals with direct gaps over 1.2 eV, it missed the refractive index measured below the gap by 3% on average."}, "notes": ["Spin–orbit coupling, which is left out, may change the gap and this spectrum.", "The onsets share the error of HSE06's gap. In our one test on a magnet of a 4d or 5d metal HSE06's gap was about 2 eV wider than the measured one, and in 44 magnetic insulators of 3d metals it missed by 0.7 eV on average.", "The remaining notes are on the crystal's structure and ground state.", "With spin–orbit coupling a gap in r²SCAN is usually too narrow, so it needn't be nearer the real one than the gap without.", "The magnetic orders were compared without spin–orbit coupling, which is strong on Ru, and can change which is lowest.", "r²SCAN can choose the wrong magnetic order, or give one to a crystal that really has none."], "caution": "Some of these results are doubtful; see the notes after them.", "values": {"refractive_index_at_long_wavelengths": 2.01, "electronic_permittivity": 4.05, "refractive_index_at_589_nm": 2.14, "refractive_index_at_589_nm_by_polarisation": {"across c": 2.13, "along c": 2.18}, "birefringence_at_long_wavelengths": 0.055, "birefringence_at_589_nm": 0.054, "abbe_number": null, "onset_of_direct_absorption_at_1_per_μm_eV": 2.43, "onset_above_band_gap_eV": 0.0, "onset_of_direct_absorption_at_10_per_μm_eV": 2.68, "direct_absorption_at_589_nm_per_μm": 0, "efficiency_of_an_ideal_solar_cell_0.5_μm_thick_by_direct_absorption_percent": 11.2}, "structure": {"cell": {"a": 6.266, "c": 8.179}, "sites": [["Rb", "1a", 0, 0, 0], ["Rb", "2d", "1/3", "2/3", 0.3451], ["Tl", "1b", 0, 0, 0.5], ["Ru", "2d", "1/3", "2/3", 0.8016], ["O", "2d", "1/3", "2/3", 0.0147], ["O", "6i", 0.1821, 0.8179, 0.7159]], "relaxed_in": "r²SCAN", "starting_structure": "a calculated one from the Alexandria database"}, "ground_state": {"method": "r²SCAN", "program": "dft", "energy_above_hull_meV_per_atom": 30, "magnetic_order": "antiferromagnetic"}, "notes_on_the_results": {"notes": ["Every transition is moved up by 1.23 eV, which makes the least direct gap 2.43 eV, as in HSE06. That is also its band gap.", "The transition across r²SCAN's least direct gap, at H, is weak: its Kane energy 2|p|²/m is 0.08 eV, as a mean over polarisations (0.12 across c and 0.00 along c). The first transition at that point whose mean Kane energy is 1 eV or more lies 2.72 eV higher.", "The polarisations' onsets lie close together: their spread, from where one reaches 1 per μm to where all do, is 0.05 eV.", "Up to 9 eV, the mean ε₂, smoothed by 0.1 eV, has 8 peaks, of which the lowest in energy and the most prominent are 1.0 at 2.7 eV, 1.8 at 3.6 eV, 5.6 at 5.2 eV and 5.2 at 6.4 eV.", "The mean index rises by 0.0977 from 656 to 486 nm, for an Abbe number of 11.7, which doesn't count, since the crystal absorbs at or near those wavelengths.", "Sunlight (AM1.5G) offers 7.1 mA/cm² above the band gap of 2.43 eV, of which a film 500 nm thick on a mirror, with no reflection at its front, absorbs 5.7. With only the radiative loss of a perfect absorber with that gap, a film's efficiency would be 11.2%. That is as uncertain as the absorption near the edge.", "The shift exceeds the gap that it corrects, so the strength of the absorption near the edge is uncertain. Where that absorption is strong, the index is uncertain too, even at long wavelengths. In a magnet one shift for all transitions is crude, and those within an ion's own shell, which colour many such crystals, are missing. With Tl, spin–orbit coupling could lower the edge by anything from almost nothing to about 1.2 eV, and no value from this spectrum is corrected for that. If p, d or f levels of Tl form a band edge, spin–orbit coupling mixes them, which can brighten a weak or forbidden transition, though not one that parity forbids.", "The remaining notes are on the crystal's structure and ground state.", "Without a U, the gap in r²SCAN of a compound with moments on an open d shell can be several times too narrow."]}, "run_times": {"this_property": ["HSE06 single point with band energies (14 atoms, 36 k-points, bands at 3 k-points, spin-polarised): 97 s on 16 vCPUs (Intel Xeon).", "r²SCAN single point with independent-particle optics (14 atoms, 144 k-points, 124 bands, k·p interpolation between the k-points, spin-polarised): 3.1 min on 4 vCPUs (Intel Xeon).", "r²SCAN single point with independent-particle optics (14 atoms, 144 k-points, 1 k-point for the optics, 30 empty bands, spin-polarised): 2.1 min on 4 vCPUs (Intel Xeon).", "Together these used 47 vCPU-minutes."]}}